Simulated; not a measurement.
{"formula": "Ni2HfGa", "space_group": "P6_3/mmc", "property": "Bader charges", "method": {"name": "r²SCAN, with Bader's analysis of the density", "program": "our DFT code", "known_error": "In our tests on over 100 crystals, our DFT code's and VASP's mean charges of an element differed by 0.01 e in the median, and by about 0.3 e at most, in perchlorates, where our DFT code's match a calculation with all the electrons."}, "notes": ["A Bader charge is not an oxidation state: in a salt it's usually smaller, and in an alloy it also counts how the atoms share the space.", "Our own script averages the atoms' charges, and gives any maximum of the density on a bond between two like atoms of a non-metal or metalloid to those atoms.", "Electrons between the atoms, as in an electride, count as an atom's unless the density has a maximum there.", "The values leave out spin–orbit coupling."], "values": {"mean_charges_e": {"Ni": -0.86, "Hf": 1.7, "Ga": 0.01}, "mean_basin_volumes_Å3": {"Ni": 14.4, "Hf": 13.4, "Ga": 14.2}}, "structure": {"cell": {"a": 4.038, "c": 7.996}, "sites": [["Ni", "4f", "1/3", "2/3", 0.5853], ["Hf", "2c", "1/3", "2/3", 0.25], ["Ga", "2a", 0, 0, 0]], "relaxed_in": "r²SCAN", "starting_structure": "a calculated one from the Alexandria database"}, "ground_state": {"method": "r²SCAN", "program": "our DFT code", "energy_above_hull_meV_per_atom": 0, "magnetic_order": "none"}, "run_times": {"this_property": ["Our DFT code, r²SCAN single point with Bader charges (8 atoms, 1,008 k-points): 32 s on 4 vCPUs (AMD EPYC)."]}}